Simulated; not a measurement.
{"formula": "ZrS3", "space_group": "P2_1/m", "property": "the optical frequencies, with the atoms that move in each", "method": {"name": "lattice dynamics at Γ, starting from the crystal as relaxed in optB86b-vdW", "program": "VASP 6.6.1", "run_in": "optB86b-vdW", "as_run": ["VASP calculated the vibrations at Γ from displacements in optB86b-vdW, for the relaxed crystal."], "in_general": "The harmonic frequencies at the zone centre of the primitive cell are calculated in the ground state's own method and magnetic order, for a metal or an insulator. They leave out the longitudinal shift, anharmonicity and the rest of the zone, so they can't show that a crystal is stable. Against 15 or more crystals' measurements, r²SCAN's and HSE06's highest frequency was typically 2 or 3% off, more if soft. Our DFT code gives the force constants, or VASP the forces on displaced atoms, from which our own scripts take them. The scripts impose the crystal's symmetry and the acoustic sum rule, and find the modes."}, "notes": ["VASP calculated the vibrations at Γ from displacements in optB86b-vdW, for the relaxed crystal."], "values": {"lowest_optical_vibration_at_Γ_in_cm⁻¹": 78, "highest_vibration_at_Γ_without_the_longitudinal_shift_in_cm⁻¹": 506}, "structure": {"cell": {"a": 5.134, "b": 3.623, "c": 8.994, "beta": 97.17}, "sites": [["Zr", "2e", 0.2162, 0.25, 0.345], ["S", "2e", 0.0287, 0.25, 0.8288], ["S", "2e", 0.622, 0.25, 0.8328], ["S", "2e", 0.7376, 0.25, 0.4447]], "relaxed_in": "optB86b-vdW", "starting_structure": "a calculated one from the Materials Project"}, "notes_on_the_results": {"notes": ["Optical vibrations at Γ in cm⁻¹, each with the element that has the largest share of its kinetic energy: 78 (80% S), 91 (90% S), 95 (54% Zr), 115 (51% S), 134 (100% S), 140 (100% S), 146 (52% Zr), 213 (100% S), 223 (96% S), 235 (100% S), 236 (58% S), 238 (51% Zr), 268 (77% S), 269 (77% S), 274 (75% S), 299 (59% S), 312 (81% S), 320 (89% S), 341 (72% S), 502 (99% S), 506 (98% S). In a polar crystal these are the transverse frequencies.", "Each element's frequency in cm⁻¹, if one of its atoms moved in every primitive cell, all in step, with the other atoms held, as a root mean square over sites and directions: Zr 198 and S 264. That leaves out the forces between an atom and its own copies, the nearest 3.6 Å away, so an atom that moved alone could be far faster. The root mean square of all the frequencies at Γ, with the three acoustic ones as zero, is 249 cm⁻¹."]}, "run_times": {"this_calculation": ["VASP, optB86b-vdW forces in one displaced cell for Γ phonons, 16 runs (8 atoms, 150 k-points): 80 s to 3.9 min each on 16 vCPUs, summing to 37 min."]}}